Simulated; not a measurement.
{"material": "amorphous Y₀.₉Al₀.₁O₁.₅ on 4H-SiC", "family": "amorphous insulators on GaN and silicon carbide", "design": {"channel": "4H-SiC", "host": "Y", "guest": "Al", "share": 0.1, "nitrogen": 0}, "what": "one periodic stack of amorphous Y₀.₉Al₀.₁O₁.₅ and 4H-SiC(0001), with two interfaces", "formula": "Al4Y34C120H24O69Si120", "method": "Quenched from the melt with the learned potential PET-MAD, and partly relaxed in r²SCAN with the channel's inner planes held. The barriers use this stack's line-up, HSE06 edges for the channel, and dielectric-dependent PBE0 edges for the vibrating glass. The channel is two mirrored halves, whose backs are capped with hydrogen and face each other across a gap.", "check_against_measurements": {"summary": "Barriers for holes were compared with 18 photoemission values from three groups, mostly of simple oxides on GaN. A change of insulator within one group's values was 0.63 eV off, against 1.03 eV for predicting no change, but among the metal oxides alone it was hardly better than predicting no change. Barriers for electrons failed the same check (1.6 eV off, no better than no change), and oxynitrides, the interface's own dipole and the other properties are unchecked.", "properties": {"barrier for holes": {"bar": "missed, with an error in a change of 0.63 eV, where 0.5 was allowed and predicting no change gives 1.03", "least_change_taken_as_resolved": "0.65 eV"}}, "failed": {"barrier for electrons": "an error in a change of 1.63 eV, against a bar of 0.50 and 1.60 for predicting no change"}}, "known_limit": "Against 12 measured cases on GaN and SiC, ten of this method's conduction edges were within about 0.8 eV, as often high as low. MgO's was about 3 eV too low, and that of an oxide of Al and Ti 1.5 eV too high. So a change in the barrier for electrons between insulators was no better than predicting none.", "caveats": ["By our own rule, a cell is partly crystallised if its cations' strongest Bragg peak is over half a perfect crystal's. Glassy ones have 0.15 to 0.4 of it, and some lie between.", "The hybrid's gaps of these glasses can miss those of real films by about 2 eV either way. Silica's is 9.9 eV against a measured 8.9 (Afanas'ev and Stesmans, 2000), and MgO's barriers on GaN are 2.3 eV for holes and 0.1 for electrons, against a measured 1.2 and 2.8 (Supardan and colleagues, 2019)."], "quench_ps": 13.8, "partly_crystallised": false, "strongest_bragg_peak_of_the_cations": 0.351, "barriers_ev": {"electrons": 0.511, "holes": 2.197}, "r2scan_gap_at_one_k_point_ev": 0.865, "largest_force_left_ev_angstrom": 0.058, "structure_from_learned_potential": {"lattice_angstrom": [[9.228, 5.328, 0.0], [-9.228, 5.328, 0.0], [0.0, 0.0, 45.248]], "sites_fractional": [["Si", 0.001, 0.498, 0.6066], ["Si", 0.1703, 0.8358, 0.6048], ["Si", 0.0027, 0.0004, 0.6076], ["Si", 0.1642, 0.3327, 0.6069], ["Si", 0.332, 0.6693, 0.6072], ["Si", 0.3342, 0.1684, 0.6053], ["Si", 0.4996, 0.5027, 0.6059], ["Si", 0.6698, 0.8348, 0.6072], ["Si", 0.5038, 0.0029, 0.6062], ["Si", 0.6653, 0.3371, 0.6047], ["Si", 0.8402, 0.6702, 0.6052], ["Si", 0.8357, 0.1644, 0.6057], ["C", 0.1658, 0.6661, 0.592], ["C", 0.3369, 0.0028, 0.5917], ["C", 0.1671, 0.1679, 0.5925], ["C", 0.3321, 0.501, 0.5929], ["C", 0.5021, 0.8344, 0.5929], ["C", 0.4985, 0.336, 0.5914], ["C", 0.669, 0.6676, 0.5928], ["C", 0.8352, 0.9985, 0.5922], ["C", 0.6696, 0.1696, 0.5922], ["C", 0.836, 0.5011, 0.5919], ["C", 0.0038, 0.8365, 0.5917], ["C", 0.0003, 0.3328, 0.5922], ["Si", 0.1664, 0.6662, 0.5503], ["Si", 0.334, 0.0005, 0.55], ["Si", 0.1663, 0.1668, 0.5505], ["Si", 0.3328, 0.5, 0.5506], ["Si", 0.5004, 0.8335, 0.5507], ["Si", 0.4994, 0.3339, 0.5498], ["Si", 0.6669, 0.667, 0.5504], ["Si", 0.8335, 0.9994, 0.5504], ["Si", 0.6672, 0.1669, 0.5502], ["Si", 0.8342, 0.5003, 0.5501], ["Si", 0.0005, 0.8342, 0.5501], ["Si", 0.0001, 0.3333, 0.5502], ["C", 0.1667, 0.5, 0.5362], ["C", 0.3333, 0.8333, 0.5362], ["C", 0.1667, 1.0, 0.5362], ["C", 0.3333, 0.3333, 0.5362], ["C", 0.5, 0.6667, 0.5362], ["C", 0.5, 0.1667, 0.5362], ["C", 0.6667, 0.5, 0.5362], ["C", 0.8333, 0.8333, 0.5362], ["C", 0.6667, 1.0, 0.5362], ["C", 0.8333, 0.3333, 0.5362], ["C", 0.0, 0.6667, 0.5362], ["C", 0.0, 0.1667, 0.5362], ["Si", 0.1667, 0.5, 0.4944], ["Si", 0.3333, 0.8333, 0.4944], ["Si", 0.1667, 1.0, 0.4944], ["Si", 0.3333, 0.3333, 0.4944], ["Si", 0.5, 0.6667, 0.4944], ["Si", 0.5, 0.1667, 0.4944], ["Si", 0.6667, 0.5, 0.4944], ["Si", 0.8333, 0.8333, 0.4944], ["Si", 0.6667, 1.0, 0.4944], ["Si", 0.8333, 0.3333, 0.4944], ["Si", 0.0, 0.6667, 0.4944], ["Si", 0.0, 0.1667, 0.4944], ["C", 0.1667, 0.6667, 0.4804], ["C", 0.3333, 0.0, 0.4804], ["C", 0.1667, 0.1667, 0.4804], ["C", 0.3333, 0.5, 0.4804], ["C", 0.5, 0.8333, 0.4804], ["C", 0.5, 0.3333, 0.4804], ["C", 0.6667, 0.6667, 0.4804], ["C", 0.8333, 0.0, 0.4804], ["C", 0.6667, 0.1667, 0.4804], ["C", 0.8333, 0.5, 0.4804], ["C", 0.0, 0.8333, 0.4804], ["C", 0.0, 0.3333, 0.4804], ["Si", 0.1667, 0.6667, 0.4387], ["Si", 0.3333, 0.0, 0.4387], ["Si", 0.1667, 0.1667, 0.4387], ["Si", 0.3333, 0.5, 0.4387], ["Si", 0.5, 0.8333, 0.4387], ["Si", 0.5, 0.3333, 0.4387], ["Si", 0.6667, 0.6667, 0.4387], ["Si", 0.8333, 0.0, 0.4387], ["Si", 0.6667, 0.1667, 0.4387], ["Si", 0.8333, 0.5, 0.4387], ["Si", 0.0, 0.8333, 0.4387], ["Si", 0.0, 0.3333, 0.4387], ["C", 1.0, 0.5, 0.4249], ["C", 0.1667, 0.8333, 0.4249], ["C", 0.0, 0.0, 0.4249], ["C", 0.1667, 0.3333, 0.4249], ["C", 0.3333, 0.6667, 0.4249], ["C", 0.3333, 0.1667, 0.4249], ["C", 0.5, 0.5, 0.4249], ["C", 0.6667, 0.8333, 0.4249], ["C", 0.5, 1.0, 0.4249], ["C", 0.6667, 0.3333, 0.4249], ["C", 0.8333, 0.6667, 0.4249], ["C", 0.8333, 0.1667, 0.4249], ["Si", 1.0, 0.5, 0.3831], ["Si", 0.1667, 0.8333, 0.3831], ["Si", 0.0, 0.0, 0.3831], ["Si", 0.1667, 0.3333, 0.3831], ["Si", 0.3333, 0.6667, 0.3831], ["Si", 0.3333, 0.1667, 0.3831], ["Si", 0.5, 0.5, 0.3831], ["Si", 0.6667, 0.8333, 0.3831], ["Si", 0.5, 1.0, 0.3831], ["Si", 0.6667, 0.3333, 0.3831], ["Si", 0.8333, 0.6667, 0.3831], ["Si", 0.8333, 0.1667, 0.3831], ["C", 0.1667, 0.6667, 0.3691], ["C", 0.3333, 0.0, 0.3691], ["C", 0.1667, 0.1667, 0.3691], ["C", 0.3333, 0.5, 0.3691], ["C", 0.5, 0.8333, 0.3691], ["C", 0.5, 0.3333, 0.3691], ["C", 0.6667, 0.6667, 0.3691], ["C", 0.8333, 0.0, 0.3691], ["C", 0.6667, 0.1667, 0.3691], ["C", 0.8333, 0.5, 0.3691], ["C", 0.0, 0.8333, 0.3691], ["C", 0.0, 0.3333, 0.3691], ["H", 0.1667, 0.6667, 0.3455], ["H", 0.3333, 0.0, 0.3455], ["H", 0.1667, 0.1667, 0.3455], ["H", 0.3333, 0.5, 0.3455], ["H", 0.5, 0.8333, 0.3455], ["H", 0.5, 0.3333, 0.3455], ["H", 0.6667, 0.6667, 0.3455], ["H", 0.8333, 0.0, 0.3455], ["H", 0.6667, 0.1667, 0.3455], ["H", 0.8333, 0.5, 0.3455], ["H", 0.0, 0.8333, 0.3455], ["H", 0.0, 0.3333, 0.3455], ["Si", 0.9983, 0.4996, 0.9979], ["Si", 0.166, 0.8318, 0.9996], ["Si", 0.0021, 0.0, 0.004], ["Si", 0.1616, 0.3259, 0.9999], ["Si", 0.3312, 0.6634, 0.9975], ["Si", 0.334, 0.1629, 0.9987], ["Si", 0.5021, 0.5054, 0.9995], ["Si", 0.6727, 0.8398, 0.999], ["Si", 0.4999, 0.9972, 0.9992], ["Si", 0.6656, 0.3346, 0.9997], ["Si", 0.8308, 0.6674, 1.0], ["Si", 0.8295, 0.1703, 0.001], ["C", 0.1652, 0.6648, 0.0129], ["C", 0.3328, 0.998, 0.0137], ["C", 0.1705, 0.1659, 0.0146], ["C", 0.3303, 0.4967, 0.013], ["C", 0.5004, 0.8306, 0.0128], ["C", 0.4981, 0.334, 0.0131], ["C", 0.6675, 0.6707, 0.0142], ["C", 0.8355, 0.0051, 0.0146], ["C", 0.6632, 0.1667, 0.0144], ["C", 0.8335, 0.5008, 0.0135], ["C", 0.9996, 0.8315, 0.0145], ["C", 0.999, 0.3349, 0.0138], ["Si", 0.1665, 0.6661, 0.0549], ["Si", 0.3334, 0.9997, 0.0552], ["Si", 0.1678, 0.1667, 0.056], ["Si", 0.3327, 0.4996, 0.0549], ["Si", 0.4997, 0.8323, 0.0548], ["Si", 0.4994, 0.3333, 0.0551], ["Si", 0.6664, 0.6673, 0.0555], ["Si", 0.8336, 0.0008, 0.0561], ["Si", 0.6658, 0.1667, 0.0556], ["Si", 0.8337, 0.5001, 0.0552], ["Si", 0.0001, 0.8329, 0.056], ["Si", 0.0, 0.3344, 0.0554], ["C", 0.1667, 0.5, 0.0694], ["C", 0.3333, 0.8333, 0.0694], ["C", 0.1667, 1.0, 0.0694], ["C", 0.3333, 0.3333, 0.0694], ["C", 0.5, 0.6667, 0.0694], ["C", 0.5, 0.1667, 0.0694], ["C", 0.6667, 0.5, 0.0694], ["C", 0.8333, 0.8333, 0.0694], ["C", 0.6667, 1.0, 0.0694], ["C", 0.8333, 0.3333, 0.0694], ["C", 0.0, 0.6667, 0.0694], ["C", 0.0, 0.1667, 0.0694], ["Si", 0.1667, 0.5, 0.1113], ["Si", 0.3333, 0.8333, 0.1113], ["Si", 0.1667, 1.0, 0.1113], ["Si", 0.3333, 0.3333, 0.1113], ["Si", 0.5, 0.6667, 0.1113], ["Si", 0.5, 0.1667, 0.1113], ["Si", 0.6667, 0.5, 0.1113], ["Si", 0.8333, 0.8333, 0.1113], ["Si", 0.6667, 1.0, 0.1113], ["Si", 0.8333, 0.3333, 0.1113], ["Si", 0.0, 0.6667, 0.1113], ["Si", 0.0, 0.1667, 0.1113], ["C", 0.1667, 0.6667, 0.1252], ["C", 0.3333, 0.0, 0.1252], ["C", 0.1667, 0.1667, 0.1252], ["C", 0.3333, 0.5, 0.1252], ["C", 0.5, 0.8333, 0.1252], ["C", 0.5, 0.3333, 0.1252], ["C", 0.6667, 0.6667, 0.1252], ["C", 0.8333, 0.0, 0.1252], ["C", 0.6667, 0.1667, 0.1252], ["C", 0.8333, 0.5, 0.1252], ["C", 0.0, 0.8333, 0.1252], ["C", 0.0, 0.3333, 0.1252], ["Si", 0.1667, 0.6667, 0.167], ["Si", 0.3333, 0.0, 0.167], ["Si", 0.1667, 0.1667, 0.167], ["Si", 0.3333, 0.5, 0.167], ["Si", 0.5, 0.8333, 0.167], ["Si", 0.5, 0.3333, 0.167], ["Si", 0.6667, 0.6667, 0.167], ["Si", 0.8333, 0.0, 0.167], ["Si", 0.6667, 0.1667, 0.167], ["Si", 0.8333, 0.5, 0.167], ["Si", 0.0, 0.8333, 0.167], ["Si", 0.0, 0.3333, 0.167], ["C", 1.0, 0.5, 0.1807], ["C", 0.1667, 0.8333, 0.1807], ["C", 0.0, 0.0, 0.1807], ["C", 0.1667, 0.3333, 0.1807], ["C", 0.3333, 0.6667, 0.1807], ["C", 0.3333, 0.1667, 0.1807], ["C", 0.5, 0.5, 0.1807], ["C", 0.6667, 0.8333, 0.1807], ["C", 0.5, 1.0, 0.1807], ["C", 0.6667, 0.3333, 0.1807], ["C", 0.8333, 0.6667, 0.1807], ["C", 0.8333, 0.1667, 0.1807], ["Si", 1.0, 0.5, 0.2226], ["Si", 0.1667, 0.8333, 0.2226], ["Si", 0.0, 0.0, 0.2226], ["Si", 0.1667, 0.3333, 0.2226], ["Si", 0.3333, 0.6667, 0.2226], ["Si", 0.3333, 0.1667, 0.2226], ["Si", 0.5, 0.5, 0.2226], ["Si", 0.6667, 0.8333, 0.2226], ["Si", 0.5, 1.0, 0.2226], ["Si", 0.6667, 0.3333, 0.2226], ["Si", 0.8333, 0.6667, 0.2226], ["Si", 0.8333, 0.1667, 0.2226], ["C", 0.1667, 0.6667, 0.2365], ["C", 0.3333, 0.0, 0.2365], ["C", 0.1667, 0.1667, 0.2365], ["C", 0.3333, 0.5, 0.2365], ["C", 0.5, 0.8333, 0.2365], ["C", 0.5, 0.3333, 0.2365], ["C", 0.6667, 0.6667, 0.2365], ["C", 0.8333, 0.0, 0.2365], ["C", 0.6667, 0.1667, 0.2365], ["C", 0.8333, 0.5, 0.2365], ["C", 0.0, 0.8333, 0.2365], ["C", 0.0, 0.3333, 0.2365], ["H", 0.1667, 0.6667, 0.2602], ["H", 0.3333, 0.0, 0.2602], ["H", 0.1667, 0.1667, 0.2602], ["H", 0.3333, 0.5, 0.2602], ["H", 0.5, 0.8333, 0.2602], ["H", 0.5, 0.3333, 0.2602], ["H", 0.6667, 0.6667, 0.2602], ["H", 0.8333, 0.0, 0.2602], ["H", 0.6667, 0.1667, 0.2602], ["H", 0.8333, 0.5, 0.2602], ["H", 0.0, 0.8333, 0.2602], ["H", 0.0, 0.3333, 0.2602], ["O", 0.7971, 0.0099, 0.7586], ["Y", 0.1924, 0.7327, 0.8624], ["Y", 0.6768, 0.7061, 0.9299], ["O", 0.6661, 0.3383, 0.964], ["Y", 0.2867, 0.2206, 0.8222], ["O", 0.5101, 0.0153, 0.6424], ["O", 0.3404, 0.3976, 0.9113], ["O", 0.9255, 0.484, 0.899], ["O", 0.7882, 0.418, 0.6913], ["Y", 0.9794, 0.6716, 0.9315], ["O", 0.6606, 0.5155, 0.753], ["O", 0.9908, 0.4946, 0.9611], ["O", 0.4984, 0.5065, 0.6433], ["O", 0.4761, 0.1323, 0.8126], ["Y", 0.6005, 0.8632, 0.8571], ["Y", 0.939, 0.0773, 0.9432], ["O", 0.403, 0.9268, 0.7604], ["Y", 0.3408, 0.0107, 0.6712], ["O", 0.5412, 0.9069, 0.8082], ["O", 0.2914, 0.6333, 0.7795], ["O", 0.8391, 0.1571, 0.6419], ["Y", 0.7204, 0.2737, 0.8072], ["O", 0.5096, 0.3912, 0.8471], ["Y", 0.1183, 0.439, 0.7979], ["Y", 0.6035, 0.5417, 0.7998], ["O", 0.0037, 0.4931, 0.6433], ["O", 0.7068, 0.867, 0.9637], ["O", 0.0042, 0.549, 0.7718], ["O", 0.0704, 0.8302, 0.7569], ["Al", 0.3995, 0.9512, 0.7994], ["O", 0.2472, 0.0881, 0.8628], ["Y", 0.7759, 0.5019, 0.8653], ["O", 0.3647, 0.3528, 0.7807], ["O", 0.8426, 0.9713, 0.8525], ["O", 0.6464, 0.8722, 0.7059], ["Y", 0.4901, 0.3481, 0.9334], ["Al", 0.4656, 0.7275, 0.7938], ["O", 0.498, 0.6561, 0.8269], ["O", 0.4327, 0.9151, 0.8713], ["O", 0.7497, 0.2466, 0.7551], ["O", 0.6991, 0.5267, 0.9102], ["Y", 0.7417, 0.7703, 0.7393], ["Y", 0.3427, 0.9756, 0.9331], ["O", 0.3181, 0.6465, 0.9621], ["Y", 0.6922, 0.5308, 0.6713], ["O", 0.0406, 0.5254, 0.8345], ["Y", 0.4222, 0.4662, 0.7377], ["Y", 0.7847, 0.296, 0.9294], ["O", 0.7693, 0.4935, 0.8138], ["O", 0.9078, 0.8878, 0.917], ["O", 0.1824, 0.8583, 0.7023], ["Y", 0.0042, 0.3574, 0.8668], ["Y", 0.4893, 0.7003, 0.6748], ["O", 0.3282, 0.6725, 0.643], ["Y", 0.3226, 0.3313, 0.6708], ["Al", 0.8909, 0.2026, 0.7585], ["O", 0.1367, 0.2922, 0.9645], ["Y", 0.3925, 0.5013, 0.8684], ["O", 0.2305, 0.8332, 0.8157], ["Y", 0.8322, 0.4759, 0.7369], ["Y", 0.8563, 0.0013, 0.6758], ["O", 0.9885, 0.9854, 0.7175], ["Y", 0.1981, 0.4677, 0.9313], ["Y", 0.0187, 0.9326, 0.8743], ["O", 0.9609, 0.7295, 0.8535], ["O", 0.8563, 0.673, 0.6415], ["O", 0.497, 0.9915, 0.9638], ["O", 0.096, 0.0705, 0.7968], ["O", 0.3359, 0.1721, 0.6421], ["O", 0.1582, 0.8294, 0.9637], ["O", 0.7337, 0.2694, 0.8563], ["O", 0.821, 0.1701, 0.965], ["O", 0.8335, 0.6775, 0.9644], ["Y", 0.199, 0.7194, 0.7464], ["O", 0.1796, 0.8412, 0.641], ["O", 0.1565, 0.3294, 0.6437], ["Y", 0.0596, 0.3961, 0.6835], ["O", 0.898, 0.2244, 0.8], ["O", 0.8786, 0.6982, 0.7069], ["O", 0.8096, 0.7665, 0.7919], ["O", 0.0038, 0.9998, 0.6434], ["Y", 0.6032, 0.0175, 0.7349], ["Y", 0.4774, 0.1366, 0.8645], ["O", 0.517, 0.5229, 0.9638], ["O", 0.8714, 0.1931, 0.7005], ["O", 0.0669, 0.5674, 0.7102], ["O", 0.2919, 0.4907, 0.6977], ["O", 0.562, 0.7079, 0.8899], ["O", 0.545, 0.6834, 0.7648], ["O", 0.187, 0.3507, 0.8386], ["O", 0.5259, 0.0924, 0.7], ["O", 0.2136, 0.55, 0.8847], ["O", 0.5299, 0.1828, 0.9116], ["Al", 0.0353, 0.8518, 0.7204], ["O", 0.079, 0.2966, 0.7532], ["Y", 0.1553, 0.1413, 0.7504], ["Y", 0.0298, 0.6757, 0.6711], ["Y", 0.986, 0.7054, 0.803], ["O", 0.9659, 0.2472, 0.9118], ["O", 0.5755, 0.5875, 0.702], ["O", 0.3183, 0.245, 0.7147], ["O", 0.3333, 0.1537, 0.9623], ["Y", 0.8713, 0.9892, 0.8047], ["Y", 0.7019, 0.2095, 0.6695], ["O", 0.6741, 0.8328, 0.6439], ["O", 0.1529, 0.8304, 0.9028], ["O", 0.6537, 0.3454, 0.6405]]}, "structure_after_r2scan": {"lattice_angstrom": [[9.228, 5.328, 0.0], [-9.228, 5.328, 0.0], [0.0, 0.0, 45.248]], "sites_fractional": [["Si", 0.9992, 0.4967, 0.6058], ["Si", 0.1697, 0.8359, 0.6042], ["Si", 0.002, 0.9998, 0.6074], ["Si", 0.1657, 0.3333, 0.6069], ["Si", 0.3317, 0.6688, 0.6068], ["Si", 0.3347, 0.1696, 0.6061], ["Si", 0.5, 0.5027, 0.605], ["Si", 0.669, 0.8343, 0.6068], ["Si", 0.5024, 0.0024, 0.6057], ["Si", 0.6663, 0.3352, 0.6045], ["Si", 0.8384, 0.6685, 0.6045], ["Si", 0.8354, 0.1644, 0.6058], ["C", 0.1654, 0.6659, 0.5919], ["C", 0.3361, 0.0035, 0.5917], ["C", 0.1674, 0.1677, 0.5928], ["C", 0.3322, 0.5012, 0.5925], ["C", 0.5013, 0.8342, 0.5927], ["C", 0.4994, 0.3352, 0.5916], ["C", 0.669, 0.668, 0.5922], ["C", 0.8349, 0.9987, 0.5922], ["C", 0.6694, 0.1682, 0.5919], ["C", 0.835, 0.5, 0.5913], ["C", 0.0028, 0.8358, 0.5915], ["C", 0.0007, 0.3323, 0.5922], ["Si", 0.1662, 0.666, 0.5502], ["Si", 0.3339, 0.0009, 0.55], ["Si", 0.1666, 0.1667, 0.5507], ["Si", 0.3327, 0.5, 0.5505], ["Si", 0.5004, 0.8334, 0.5506], ["Si", 0.4993, 0.3334, 0.55], ["Si", 0.667, 0.6671, 0.5502], ["Si", 0.8335, 0.9994, 0.5505], ["Si", 0.6673, 0.1667, 0.5502], ["Si", 0.8339, 0.4999, 0.5499], ["Si", 0.0004, 0.8341, 0.55], ["Si", 0.0002, 0.3331, 0.5503], ["C", 0.1667, 0.5, 0.5362], ["C", 0.3333, 0.8333, 0.5362], ["C", 0.1667, 1.0, 0.5362], ["C", 0.3333, 0.3333, 0.5362], ["C", 0.5, 0.6667, 0.5362], ["C", 0.5, 0.1667, 0.5362], ["C", 0.6667, 0.5, 0.5362], ["C", 0.8333, 0.8333, 0.5362], ["C", 0.6667, 1.0, 0.5362], ["C", 0.8333, 0.3333, 0.5362], ["C", 0.0, 0.6667, 0.5362], ["C", 0.0, 0.1667, 0.5362], ["Si", 0.1667, 0.5, 0.4944], ["Si", 0.3333, 0.8333, 0.4944], ["Si", 0.1667, 1.0, 0.4944], ["Si", 0.3333, 0.3333, 0.4944], ["Si", 0.5, 0.6667, 0.4944], ["Si", 0.5, 0.1667, 0.4944], ["Si", 0.6667, 0.5, 0.4944], ["Si", 0.8333, 0.8333, 0.4944], ["Si", 0.6667, 1.0, 0.4944], ["Si", 0.8333, 0.3333, 0.4944], ["Si", 0.0, 0.6667, 0.4944], ["Si", 0.0, 0.1667, 0.4944], ["C", 0.1667, 0.6667, 0.4804], ["C", 0.3333, 0.0, 0.4804], ["C", 0.1667, 0.1667, 0.4804], ["C", 0.3333, 0.5, 0.4804], ["C", 0.5, 0.8333, 0.4804], ["C", 0.5, 0.3333, 0.4804], ["C", 0.6667, 0.6667, 0.4804], ["C", 0.8333, 0.0, 0.4804], ["C", 0.6667, 0.1667, 0.4804], ["C", 0.8333, 0.5, 0.4804], ["C", 0.0, 0.8333, 0.4804], ["C", 0.0, 0.3333, 0.4804], ["Si", 0.1667, 0.6667, 0.4387], ["Si", 0.3333, 0.0, 0.4387], ["Si", 0.1667, 0.1667, 0.4387], ["Si", 0.3333, 0.5, 0.4387], ["Si", 0.5, 0.8333, 0.4387], ["Si", 0.5, 0.3333, 0.4387], ["Si", 0.6667, 0.6667, 0.4387], ["Si", 0.8333, 0.0, 0.4387], ["Si", 0.6667, 0.1667, 0.4387], ["Si", 0.8333, 0.5, 0.4387], ["Si", 0.0, 0.8333, 0.4387], ["Si", 0.0, 0.3333, 0.4387], ["C", 1.0, 0.5, 0.4249], ["C", 0.1667, 0.8333, 0.4249], ["C", 0.0, 0.0, 0.4249], ["C", 0.1667, 0.3333, 0.4249], ["C", 0.3333, 0.6667, 0.4249], ["C", 0.3333, 0.1667, 0.4249], ["C", 0.5, 0.5, 0.4249], ["C", 0.6667, 0.8333, 0.4249], ["C", 0.5, 1.0, 0.4249], ["C", 0.6667, 0.3333, 0.4249], ["C", 0.8333, 0.6667, 0.4249], ["C", 0.8333, 0.1667, 0.4249], ["Si", 1.0, 0.5, 0.3831], ["Si", 0.1667, 0.8333, 0.3831], ["Si", 0.0, 0.0, 0.3831], ["Si", 0.1667, 0.3333, 0.3831], ["Si", 0.3333, 0.6667, 0.3831], ["Si", 0.3333, 0.1667, 0.3831], ["Si", 0.5, 0.5, 0.3831], ["Si", 0.6667, 0.8333, 0.3831], ["Si", 0.5, 1.0, 0.3831], ["Si", 0.6667, 0.3333, 0.3831], ["Si", 0.8333, 0.6667, 0.3831], ["Si", 0.8333, 0.1667, 0.3831], ["C", 0.1667, 0.6667, 0.3691], ["C", 0.3333, 0.0, 0.3691], ["C", 0.1667, 0.1667, 0.3691], ["C", 0.3333, 0.5, 0.3691], ["C", 0.5, 0.8333, 0.3691], ["C", 0.5, 0.3333, 0.3691], ["C", 0.6667, 0.6667, 0.3691], ["C", 0.8333, 0.0, 0.3691], ["C", 0.6667, 0.1667, 0.3691], ["C", 0.8333, 0.5, 0.3691], ["C", 0.0, 0.8333, 0.3691], ["C", 0.0, 0.3333, 0.3691], ["H", 0.1667, 0.6667, 0.3455], ["H", 0.3333, 0.0, 0.3455], ["H", 0.1667, 0.1667, 0.3455], ["H", 0.3333, 0.5, 0.3455], ["H", 0.5, 0.8333, 0.3455], ["H", 0.5, 0.3333, 0.3455], ["H", 0.6667, 0.6667, 0.3455], ["H", 0.8333, 0.0, 0.3455], ["H", 0.6667, 0.1667, 0.3455], ["H", 0.8333, 0.5, 0.3455], ["H", 0.0, 0.8333, 0.3455], ["H", 0.0, 0.3333, 0.3455], ["Si", 0.9983, 0.499, 0.9979], ["Si", 0.1653, 0.8302, 0.9996], ["Si", 0.9995, 0.9971, 0.0098], ["Si", 0.1589, 0.3249, 0.9997], ["Si", 0.3306, 0.6631, 0.9974], ["Si", 0.3331, 0.1607, 0.9984], ["Si", 0.4998, 0.5033, 0.9992], ["Si", 0.67, 0.8366, 0.9988], ["Si", 0.4991, 0.9964, 0.9988], ["Si", 0.6644, 0.3334, 0.9994], ["Si", 0.8273, 0.664, 0.9998], ["Si", 0.8283, 0.1707, 0.0009], ["C", 0.165, 0.6644, 0.0129], ["C", 0.3318, 0.9966, 0.0135], ["C", 0.1683, 0.1641, 0.0142], ["C", 0.3285, 0.4952, 0.0126], ["C", 0.4999, 0.8302, 0.0125], ["C", 0.4967, 0.3325, 0.0127], ["C", 0.6654, 0.6685, 0.014], ["C", 0.8343, 0.0037, 0.0143], ["C", 0.6621, 0.1657, 0.0141], ["C", 0.8325, 0.4996, 0.0132], ["C", 0.9976, 0.8292, 0.0143], ["C", 0.9979, 0.3337, 0.0137], ["Si", 0.1668, 0.666, 0.0548], ["Si", 0.3338, 0.9994, 0.0551], ["Si", 0.1683, 0.1672, 0.0566], ["Si", 0.3323, 0.4995, 0.0547], ["Si", 0.4993, 0.8317, 0.0547], ["Si", 0.4995, 0.3329, 0.0549], ["Si", 0.6655, 0.6664, 0.0554], ["Si", 0.8327, 0.0007, 0.0568], ["Si", 0.6655, 0.1669, 0.0555], ["Si", 0.8331, 0.4995, 0.055], ["Si", 0.9997, 0.8316, 0.0567], ["Si", 0.9998, 0.3348, 0.0554], ["C", 0.1667, 0.5, 0.0694], ["C", 0.3333, 0.8333, 0.0694], ["C", 0.1667, 1.0, 0.0694], ["C", 0.3333, 0.3333, 0.0694], ["C", 0.5, 0.6667, 0.0694], ["C", 0.5, 0.1667, 0.0694], ["C", 0.6667, 0.5, 0.0694], ["C", 0.8333, 0.8333, 0.0694], ["C", 0.6667, 1.0, 0.0694], ["C", 0.8333, 0.3333, 0.0694], ["C", 0.0, 0.6667, 0.0694], ["C", 0.0, 0.1667, 0.0694], ["Si", 0.1667, 0.5, 0.1113], ["Si", 0.3333, 0.8333, 0.1113], ["Si", 0.1667, 1.0, 0.1113], ["Si", 0.3333, 0.3333, 0.1113], ["Si", 0.5, 0.6667, 0.1113], ["Si", 0.5, 0.1667, 0.1113], ["Si", 0.6667, 0.5, 0.1113], ["Si", 0.8333, 0.8333, 0.1113], ["Si", 0.6667, 1.0, 0.1113], ["Si", 0.8333, 0.3333, 0.1113], ["Si", 0.0, 0.6667, 0.1113], ["Si", 0.0, 0.1667, 0.1113], ["C", 0.1667, 0.6667, 0.1252], ["C", 0.3333, 0.0, 0.1252], ["C", 0.1667, 0.1667, 0.1252], ["C", 0.3333, 0.5, 0.1252], ["C", 0.5, 0.8333, 0.1252], ["C", 0.5, 0.3333, 0.1252], ["C", 0.6667, 0.6667, 0.1252], ["C", 0.8333, 0.0, 0.1252], ["C", 0.6667, 0.1667, 0.1252], ["C", 0.8333, 0.5, 0.1252], ["C", 0.0, 0.8333, 0.1252], ["C", 0.0, 0.3333, 0.1252], ["Si", 0.1667, 0.6667, 0.167], ["Si", 0.3333, 0.0, 0.167], ["Si", 0.1667, 0.1667, 0.167], ["Si", 0.3333, 0.5, 0.167], ["Si", 0.5, 0.8333, 0.167], ["Si", 0.5, 0.3333, 0.167], ["Si", 0.6667, 0.6667, 0.167], ["Si", 0.8333, 0.0, 0.167], ["Si", 0.6667, 0.1667, 0.167], ["Si", 0.8333, 0.5, 0.167], ["Si", 0.0, 0.8333, 0.167], ["Si", 0.0, 0.3333, 0.167], ["C", 1.0, 0.5, 0.1807], ["C", 0.1667, 0.8333, 0.1807], ["C", 0.0, 0.0, 0.1807], ["C", 0.1667, 0.3333, 0.1807], ["C", 0.3333, 0.6667, 0.1807], ["C", 0.3333, 0.1667, 0.1807], ["C", 0.5, 0.5, 0.1807], ["C", 0.6667, 0.8333, 0.1807], ["C", 0.5, 1.0, 0.1807], ["C", 0.6667, 0.3333, 0.1807], ["C", 0.8333, 0.6667, 0.1807], ["C", 0.8333, 0.1667, 0.1807], ["Si", 1.0, 0.5, 0.2226], ["Si", 0.1667, 0.8333, 0.2226], ["Si", 0.0, 0.0, 0.2226], ["Si", 0.1667, 0.3333, 0.2226], ["Si", 0.3333, 0.6667, 0.2226], ["Si", 0.3333, 0.1667, 0.2226], ["Si", 0.5, 0.5, 0.2226], ["Si", 0.6667, 0.8333, 0.2226], ["Si", 0.5, 1.0, 0.2226], ["Si", 0.6667, 0.3333, 0.2226], ["Si", 0.8333, 0.6667, 0.2226], ["Si", 0.8333, 0.1667, 0.2226], ["C", 0.1667, 0.6667, 0.2365], ["C", 0.3333, 0.0, 0.2365], ["C", 0.1667, 0.1667, 0.2365], ["C", 0.3333, 0.5, 0.2365], ["C", 0.5, 0.8333, 0.2365], ["C", 0.5, 0.3333, 0.2365], ["C", 0.6667, 0.6667, 0.2365], ["C", 0.8333, 0.0, 0.2365], ["C", 0.6667, 0.1667, 0.2365], ["C", 0.8333, 0.5, 0.2365], ["C", 0.0, 0.8333, 0.2365], ["C", 0.0, 0.3333, 0.2365], ["H", 0.1667, 0.6667, 0.2602], ["H", 0.3333, 0.0, 0.2602], ["H", 0.1667, 0.1667, 0.2602], ["H", 0.3333, 0.5, 0.2602], ["H", 0.5, 0.8333, 0.2602], ["H", 0.5, 0.3333, 0.2602], ["H", 0.6667, 0.6667, 0.2602], ["H", 0.8333, 0.0, 0.2602], ["H", 0.6667, 0.1667, 0.2602], ["H", 0.8333, 0.5, 0.2602], ["H", 0.0, 0.8333, 0.2602], ["H", 0.0, 0.3333, 0.2602], ["O", 0.8022, 0.0057, 0.7595], ["Y", 0.1804, 0.7218, 0.8627], ["Y", 0.6709, 0.7035, 0.9297], ["O", 0.6632, 0.336, 0.9635], ["Y", 0.2803, 0.2131, 0.8215], ["O", 0.5047, 0.0139, 0.6418], ["O", 0.3289, 0.3885, 0.9117], ["O", 0.908, 0.4662, 0.8995], ["O", 0.7284, 0.3777, 0.6962], ["Y", 0.9697, 0.6584, 0.9318], ["O", 0.6557, 0.5245, 0.7535], ["O", 0.9951, 0.4938, 0.9611], ["O", 0.4995, 0.5082, 0.6418], ["O", 0.4561, 0.1197, 0.8121], ["Y", 0.5892, 0.854, 0.8565], ["Y", 0.9377, 0.0776, 0.9425], ["O", 0.3798, 0.9024, 0.7602], ["Y", 0.3344, 0.0039, 0.671], ["O", 0.5266, 0.9002, 0.8077], ["O", 0.2848, 0.6082, 0.7758], ["O", 0.8389, 0.1583, 0.6421], ["Y", 0.7044, 0.2574, 0.807], ["O", 0.4977, 0.3811, 0.8482], ["Y", 0.1117, 0.4264, 0.7987], ["Y", 0.5931, 0.5373, 0.8], ["O", 0.9966, 0.4893, 0.6427], ["O", 0.7085, 0.8665, 0.9638], ["O", 0.9922, 0.5211, 0.7728], ["O", 0.0192, 0.771, 0.7546], ["Al", 0.3813, 0.9383, 0.7988], ["O", 0.2335, 0.0731, 0.862], ["Y", 0.761, 0.4878, 0.8653], ["O", 0.3604, 0.3604, 0.7826], ["O", 0.8321, 0.9589, 0.853], ["O", 0.6469, 0.8526, 0.7071], ["Y", 0.4839, 0.3439, 0.9333], ["Al", 0.4517, 0.7206, 0.7932], ["O", 0.479, 0.6471, 0.8267], ["O", 0.4207, 0.9042, 0.8709], ["O", 0.732, 0.2282, 0.756], ["O", 0.6885, 0.522, 0.9099], ["Y", 0.7503, 0.7685, 0.7426], ["Y", 0.3345, 0.9666, 0.9333], ["O", 0.3199, 0.6496, 0.9617], ["Y", 0.6858, 0.5193, 0.6708], ["O", 0.0296, 0.5146, 0.8351], ["Y", 0.4028, 0.4749, 0.739], ["Y", 0.7666, 0.277, 0.9288], ["O", 0.7528, 0.477, 0.8137], ["O", 0.9025, 0.8845, 0.9175], ["O", 0.1745, 0.8458, 0.7023], ["Y", 0.9916, 0.3454, 0.867], ["Y", 0.4871, 0.6953, 0.674], ["O", 0.3273, 0.6721, 0.6427], ["Y", 0.3307, 0.3425, 0.6725], ["Al", 0.8795, 0.1968, 0.7604], ["O", 0.1318, 0.2865, 0.9643], ["Y", 0.3802, 0.4915, 0.8688], ["O", 0.2156, 0.8125, 0.8151], ["Y", 0.817, 0.4682, 0.7373], ["Y", 0.8517, 0.9908, 0.6756], ["O", 0.9828, 0.9708, 0.7177], ["Y", 0.1963, 0.4692, 0.9322], ["Y", 0.0074, 0.9198, 0.8746], ["O", 0.9482, 0.7147, 0.8542], ["O", 0.8518, 0.6675, 0.6406], ["O", 0.496, 0.9925, 0.9633], ["O", 0.0939, 0.0625, 0.7953], ["O", 0.3387, 0.1768, 0.6432], ["O", 0.152, 0.8262, 0.9637], ["O", 0.7174, 0.2547, 0.8561], ["O", 0.8197, 0.1674, 0.965], ["O", 0.8293, 0.674, 0.9642], ["Y", 0.1776, 0.6889, 0.7449], ["O", 0.1786, 0.8419, 0.6404], ["O", 0.163, 0.3335, 0.6437], ["Y", 0.0507, 0.3867, 0.6816], ["O", 0.8876, 0.2139, 0.8016], ["O", 0.8631, 0.6885, 0.7028], ["O", 0.8028, 0.7594, 0.7947], ["O", 0.0015, 0.9969, 0.6433], ["Y", 0.5907, 0.9905, 0.7368], ["Y", 0.4641, 0.1251, 0.8642], ["O", 0.5128, 0.52, 0.9634], ["O", 0.8678, 0.1831, 0.6998], ["O", 0.0321, 0.5479, 0.7085], ["O", 0.2753, 0.4998, 0.6992], ["O", 0.5513, 0.7005, 0.8898], ["O", 0.5475, 0.6961, 0.7648], ["O", 0.175, 0.3371, 0.8399], ["O", 0.5123, 0.0486, 0.7], ["O", 0.2003, 0.5397, 0.8856], ["O", 0.5198, 0.1748, 0.9113], ["Al", 0.0218, 0.8316, 0.7189], ["O", 0.0666, 0.2929, 0.7541], ["Y", 0.1365, 0.1371, 0.7489], ["Y", 0.026, 0.6741, 0.6686], ["Y", 0.9709, 0.6812, 0.8034], ["O", 0.9421, 0.2239, 0.9105], ["O", 0.5334, 0.5398, 0.6983], ["O", 0.3009, 0.2498, 0.7164], ["O", 0.327, 0.1496, 0.9621], ["Y", 0.8714, 0.9839, 0.8057], ["Y", 0.6893, 0.192, 0.6707], ["O", 0.6712, 0.8319, 0.6435], ["O", 0.1422, 0.8184, 0.9032], ["O", 0.6614, 0.3403, 0.6404]]}, "definitions": "The barrier for holes is the channel's valence edge less the insulator's, and that for electrons is the insulator's conduction edge less the channel's. By our own rule, the glass's valence edge passes over one filled level for every 20 anions, which in oxides usually puts it 0.2 to 0.7 eV under the highest, and with nitrogen can put it further. Its conduction edge passes over up to as many empty levels that are spread over fewer than ten atoms.", "run_times": ["r²SCAN and HSE06 on the channel's crystal (8 atoms): 8 s on 16 vCPUs (Intel Xeon).", "melt, quench and vibrations of the glass with PET-MAD, 6 runs (100 atoms): 1,407 to 1,757 s each on 4 vCPUs (AMD EPYC).", "r²SCAN relaxation of the glass in the DFT code, 6 runs (100 atoms): 154 to 314 s each on 16 vCPUs (AMD EPYC).", "levels of the glass in the DFT code, once with HSE06 and twice with dielectric-dependent PBE0, 6 runs (100 atoms): 286 to 358 s each on 16 vCPUs (AMD EPYC, Intel Xeon).", "melt and quench of the insulator on the channel with PET-MAD, 10 runs (275 atoms): 812 to 1,615 s each on 16 vCPUs (AMD EPYC, Intel Xeon).", "r²SCAN relaxation of the stack in the DFT code, 10 runs (371 atoms): 208 to 625 s each on 16 vCPUs (AMD EPYC, Intel Xeon)."]}